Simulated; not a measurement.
{"formula": "Na2HgO2", "space_group": "I4/mmm", "property": "Seebeck coefficient against doping and temperature", "of": {"carriers": "electrons"}, "method": {"name": "Boltzmann equation at a constant relaxation time, on HSE06's bands with spin–orbit coupling, as our own script fitted them to its levels and r²SCAN's", "program": "The DFT code and BoltzTraP2 26.3.1", "known_error": "In our only tests with gaps over 1 eV in r²SCAN, on three oxides and TiCoSb, whose gaps reach 2.2 eV, it fell short of all 14 measured coefficients, typically by a third."}, "notes": ["BoltzTraP2 interpolated the bands from 325 k-points that symmetry leaves distinct, and misses further points near the edges by about 1 meV.", "Each mass is that of one parabolic band with as many electrons and the same conductivity or Seebeck coefficient.", "While one sign of carrier conducts, the coefficient depends on how the relaxation time changes with energy, and not on its length. The second set of values has scattering in proportion to the density of states, which in doped crystals missed measurements by more, nearly always falling short, and sometimes had the wrong sign.", "The highest power factor is sought among the dopings of 10¹⁷ to 10²¹ per cm³ that give the coefficient the carriers' own sign, and leave the Fermi level within 0.5 eV of the gap.", "Doping only moves the Fermi level in the static crystal's bands, which is crude at 10²¹ per cm³. Phonon drag and polarons are left out, and whether the crystal can be so doped or so heated isn't calculated.", "The remaining notes are on the crystal's structure and ground state.", "The gap in r²SCAN is typically 20 to 30% too narrow, by our tests."], "caution": "Some of these results are doubtful; see the notes after them.", "structure": {"cell": {"a": 3.388, "c": 13.296}, "sites": [["Na", "4e", 0, 0, 0.3229], ["Hg", "2a", 0, 0, 0], ["O", "4e", 0, 0, 0.1487]], "relaxed_in": "r²SCAN", "starting_structure": "a measured one from the Crystallography Open Database"}, "values": {"net_doping_per_cm3": [1e+18, 1e+19, 1e+20, 1e+21], "seebeck_coefficient_microvolt_per_K": {"300 K": [-607, -408, -212, -45], "600 K": [-668, -470, -272, -84], "900 K": [-703, -505, -306, -113]}, "seebeck_coefficient_with_scattering_by_density_of_states_microvolt_per_K": {"300 K": [-593, -395, -204, -42], "600 K": [-661, -463, -266, -79], "900 K": [-696, -498, -300, -106]}, "seebeck_coefficient_by_axis_microvolt_per_K": {"a": {"300 K": [-607, -409, -212, -45], "600 K": [-668, -470, -272, -84], "900 K": [-703, -505, -306, -113]}, "c": {"300 K": [-575, -377, -185, -38], "600 K": [-646, -448, -252, -75], "900 K": [-692, -495, -298, -126]}}, "conductivity_over_relaxation_time_1e18_per_ohm_m_s": {"300 K": [0.044, 0.44, 4.4, 41], "600 K": [0.043, 0.43, 4.3, 41], "900 K": [0.042, 0.42, 4.1, 40]}, "conductivity_over_relaxation_time_by_axis_1e18_per_ohm_m_s": {"a": {"300 K": [0.065, 0.65, 6.5, 61], "600 K": [0.063, 0.63, 6.3, 60], "900 K": [0.062, 0.62, 6.2, 59]}, "c": {"300 K": [0.0016, 0.015, 0.14, 0.97], "600 K": [0.0012, 0.012, 0.12, 0.94], "900 K": [0.0011, 0.011, 0.11, 0.94]}}, "fermi_level_above_the_conduction_band_bottom_eV": {"300 K": [-0.12, -0.06, 0.0, 0.16], "600 K": [-0.29, -0.17, -0.05, 0.16], "900 K": [-0.47, -0.29, -0.11, 0.15]}, "conductivity_mass_in_electron_masses": {"300 K": [0.64, 0.64, 0.65, 0.68], "600 K": [0.66, 0.66, 0.66, 0.69], "900 K": [0.68, 0.68, 0.68, 0.71]}, "seebeck_mass_in_electron_masses": {"300 K": [2.4, 2.4, 2.3, 1.5], "600 K": [1.9, 1.9, 1.9, 1.5], "900 K": [1.7, 1.7, 1.7, 1.4]}, "highest_power_factor_over_relaxation_time_1e10_W_per_m_K2_s": {"300 K": 21, "600 K": 40, "900 K": 58}, "doping_at_that_power_factor_per_cm3": {"300 K": 2e+20, "600 K": 3e+20, "900 K": 5e+20}, "seebeck_coefficient_at_that_power_factor_microvolt_per_K": {"300 K": -167, "600 K": -171, "900 K": -172}, "gap_of_these_bands_eV": 2.88}, "ground_state": {"method": "r²SCAN", "program": "dft", "energy_above_hull_meV_per_atom": 0, "magnetic_order": "none"}, "notes_on_the_results": {"notes": ["The bands are r²SCAN's, corrected by a fit to HSE06's own levels at 60 k-points. Near the edges the fit misses a point that is left out of it by about 1 meV, on average.", "The bands have a gap of 2.88 eV, against a gap of 2.01 eV in r²SCAN with spin–orbit coupling.", "Within 0.3 eV of their bottom, the conduction bands have minima at a point near k = (0.51, 0, 0.03) (4 valleys). Here k is in the reciprocal axes of the conventional cell. Valleys with a barrier of under 15 meV between them count as one.", "The values without an axis are for grains of all orientations side by side. It can conduct under 5% as well along c as it does at best, so the coefficient there is of little use.", "The remaining notes are on the crystal's structure and ground state.", "Learned potentials relaxed some other structures of this formula and put them higher, and DFT didn't calculate them, so one may still be lower."]}, "run_times": {"this_property": ["r²SCAN+SOC single point with band energies, 4 runs (5 atoms, 147 k-points): from 6 s (bands at 8 k-points) to 15 s (bands at 30 k-points) on 4 vCPUs, summing to 43 s.", "r²SCAN+SOC single point with band energies, 2 runs (5 atoms, 147 k-points): 7 s (bands at 123 k-points) and 10 s (bands at 147 k-points) on 16 vCPUs (AMD EPYC).", "Gaussian-process model of a hybrid's correction to the bands, 3 runs: 2 s each on 4 vCPUs (AMD EPYC), summing to 6 s.", "HSE06+SOC single point with band energies, 2 runs (5 atoms, 64 k-points, light settings): 19 s (bands at 20 k-points) and 22 s (bands at 28 k-points) on 16 vCPUs (AMD EPYC).", "BoltzTraP2, band interpolation and Boltzmann transport (5 atoms, 5 bands, 325 irreducible k-points): 7 s on 4 vCPUs (AMD EPYC).", "BoltzTraP2, band interpolation and search for valleys (5 atoms, 5 bands, 325 irreducible k-points): 4 s on 4 vCPUs (AMD EPYC).", "Together these used 19 vCPU-minutes."]}}